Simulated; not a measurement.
{"step": "Rh(acac)(CO)2* → Rh(CO)2* + acac*", "covered_by": "Zn*, 25 in the cell, or 15.9 a nm²", "abbreviations": {"acac": "acetylacetonate, C5H7O2"}, "face": "Rh(111)", "about": "Part of a network of reactions for the thermal atomic layer deposition of Rh on itself. The slab was cut from the crystal at rev-vdW-DF2's lattice (a = 3.811 Å), and is 6.6 Å thick, with its lowest 50% of atoms held. In rev-vdW-DF2's tests of this slab with Cl, CO and an adatom, a finer k-mesh than the energies' moved an energy of adsorption by up to 0.01 eV (0.6%), a wider cell (where the site was the same) by 0.04 eV (2.1%), and more held layers by 0.06 eV (3.0%), where the percentages are of those energies' mean size. The clean slab has no moment in rev-vdW-DF2, but r²SCAN+rVV10 has a magnetic state that is 3 meV an atom lower, which isn't used.", "method": "Plane-wave PAW DFT in our DFT code. rev-vdW-DF2 made the structures and vibrations, from starts that learned potentials proposed, and r²SCAN+rVV10, optB88-vdW and RPBE are single points on those structures. optB88-vdW is close kin to rev-vdW-DF2, so their agreement shows little. RPBE has no dispersion, so it binds large fragments too weakly, to the slab and to each other. A star marks what is adsorbed. Energies are electronic, with no zero-point energy unless they say so. PET-MAD ran with D3 dispersion. The slab is Rh100, with its lowest 50 atoms held, in a cell of 1.57 nm² by 27.5 Å, with a dipole correction. Its k-mesh is 2×2 shifted for structures and 3×3 for energies, which are extrapolated from a Gaussian smearing of 0.2 eV. Each energy had a search for lower electronic states. rev-vdW-DF2's also tested for a magnet, and the other methods have spin only where it found one. In a bond or a structure the slab's atoms are marked (s) and the layer's (l), and z is from the slab's highest atom under the layer alone. Atoms count as bonded within 1.22 times the sum of their covalent radii plus 0.1 Å, and hollows of different stacking aren't told apart. Wavenumbers are with the slab held still, so by the reduced mass the stretch of a bond to one of its atoms is too low, by up to about half where that atom is much the lighter. The layer is held still too, so the stretch of a heavy atom's bond to one of its light atoms can be several times too low. The layer serves as the surface. Its atoms stay near their places in the lowest arrangement found in which all touch the slab, and none of the slab's moves by over about 1.8 Å. Each energy is taken against that layer alone. Whatever the equation names is added to the whole layer. Whether such a layer would form, or last at a process's temperature, isn't tested here. Each reactant and product is at its lowest found, in a cell of its own with the whole layer.", "the_layer_alone_in_rev-vdW-DF2": {"copies_by_their_bonds": {"Zn to 3 Rh": 25}, "contacts_of_bonding_length_between_copies": {"Zn–Zn": 75}}, "search": "The learned potential PET-MAD began 32 scans, and refined the lowest. DFT tried 2 of its lowest paths, and a lower one may exist. Moves between sites are taken to be faster than the step.", "known_errors": ["Against 15 barriers of small molecules on Ru, Rh, Ir and NiAl, derived from measurements (three are those of functionals that match molecular beams, one of them RPBE), the mean absolute error was 0.41 eV (46% of the mean size) in rev-vdW-DF2, 0.50 (55%) in r²SCAN+rVV10, 0.35 (39%) in optB88-vdW and 0.16 (18%) in RPBE. On average rev-vdW-DF2 put the 7 from the gas 0.56 eV (77%) too low, the 5 splittings on the surface 0.29 eV (31%) too low and the 3 recombinations 0.28 eV (22%) too high. In rev-vdW-DF2, 29 differences between them of over 0.2 eV (0.87 on average) were 58% off, and 86% had the right sign. So rev-vdW-DF2 missed our pass mark (0.2 eV and 25%, with differences under 50% off and 85% right in sign). RPBE met it. Trends between faces are barely tested. No measured case had a halogen, a precursor or a large ligand, or was on Mo or a silicide.", "In all 26 whole reactions that were checked against tabulated enthalpies (of metal halides, carbonyls and RuO₄), all four methods put the way from the gaseous precursor to the film too far uphill, by a mean 1.6 to 1.9 eV a molecule (47% to 57% of the mean size). Their spread doesn't show this error, and how it's shared among the steps is unknown.", "That check is of clean faces. Among spectators only two values were checked, water's binding among O on Ru and CO's barrier to burning among O on Rh (with 0.44 of a layer, against the measured 0.5), and the mean absolute error was 0.18 eV (20% of the mean size) in rev-vdW-DF2, 0.33 (37%) in r²SCAN+rVV10, 0.18 (21%) in optB88-vdW and 0.27 (30%) in RPBE. These are too few for a pass.", "A lower arrangement may exist. A fragment that is no step's reactant has seldom had such a start.", "Of 161 random states and tops on covered faces, a search twice as long from another seed found one lower by over 0.1 eV for 29 (18%), by 1.12 eV at most, and only a higher one for 25. It found one for 1 of the 2 that had none.", "In 14 random cases with no spin in the narrower cells, VASP's r²SCAN+rVV10 gave the saddles' heights over their two ends within 0.008 eV of this program's on average (1.0% of their mean size), and 0.04 eV at worst."], "outcome": "The top is a saddle that was converged on DFT's forces, with a negative curvature along its mode. DFT relaxations from its two sides gave the structures before and after it. Those could stop at 0.05 eV/Å, so either may be a shelf and no true minimum. The saddle's mode hardly changes the reacting Rh–O distance, so it's mainly another motion, such as a turn, a slide or an approach to the slab.", "top_above_the_reactants_eV": {"covered": {"rev-vdW-DF2": 0.2, "r²SCAN+rVV10": 0.03, "optB88-vdW": 0.24, "RPBE": 0.6, "range": "0.57 eV, 213% of their mean size (0.21 eV without RPBE)"}, "clean": {"rev-vdW-DF2": 0.96, "r²SCAN+rVV10": 0.95, "optB88-vdW": 0.98, "RPBE": 0.9}}, "top_above_the_free_molecule_eV": {"covered": {"rev-vdW-DF2": -0.66, "r²SCAN+rVV10": -1.11, "optB88-vdW": -0.84, "RPBE": 1.06, "range": "2.17 eV, 237% of their mean size (0.45 eV without RPBE)", "signs": "differ, but only by RPBE's"}, "clean": {"rev-vdW-DF2": -2.31, "r²SCAN+rVV10": -2.99, "optB88-vdW": -2.29, "RPBE": 0.23}}, "rise_of_the_top_from_the_clean_face_eV": {"rev-vdW-DF2": 1.66, "r²SCAN+rVV10": 1.89, "optB88-vdW": 1.45, "RPBE": 0.83, "range": "1.06 eV, 73% of their mean size (0.44 eV without RPBE)", "signs": "agree"}, "rates": {"about": "By transition-state theory, at kT/h over the highest in free energy of the top and the two sides, with no tunnelling, diffusion or count of equivalent paths. Where two fragments meet, a constant is per site, and is to be multiplied by both coverages. The adsorbate's atoms vibrate harmonically on a rigid slab, with imaginary modes and those under 50 cm⁻¹ raised to that, which understates the entropy of what is loosely bound. They leave out the layer's own vibrations and the entropy of its arrangements. The products apart have no energy here, so no rise to them is counted.", "°C": [200, 300, 400], "forward": {"rev-vdW-DF2_zero_point_change_to_the_top_eV": -0.09, "rev-vdW-DF2_prefactor_over_the_top_at_300_°C_per_s": "1.2e+13", "log10_rate_constant_per_s": {"rev-vdW-DF2": [11.8, 12.1, 12.3], "r²SCAN+rVV10": [13.0, 13.1, 13.1], "optB88-vdW": [11.4, 11.8, 12.1], "RPBE": [7.6, 8.6, 9.3], "range": [5.4, 4.5, 3.8], "range_without_RPBE": [1.6, 1.3, 1.0]}}, "from_the_gas": {"about": "Of an ideal gas that is trapped at every collision, and then either leaves or takes this step, on 15 sites a nm².", "collisions_per_site_and_s_at_10_Pa": [5000.0, 4600.0, 4200.0], "log10_chance_per_collision": {"rev-vdW-DF2": [0.0, 0.0, 0.0], "r²SCAN+rVV10": [0.0, 0.0, 0.0], "optB88-vdW": [0.0, 0.0, 0.0], "RPBE": [-15.4, -13.4, -11.9], "range": [15.4, 13.4, 11.9], "range_without_RPBE": [0.0, 0.0, 0.0]}}}, "in_rev-vdW-DF2": {"apart": {"Rh(acac)(CO)2*": "Rh to 1 Zn"}, "along_the_path": {"before": {"eV_against_the_top_on_the_structures_mesh": -0.13, "parting_Rh1–O15_Å": 2.18, "bonded": "Rh to 3 Zn; O to 1 Zn"}, "top": {"eV_against_the_top_on_the_structures_mesh": 0.0, "parting_Rh1–O15_Å": 2.24, "bonded": "Rh to 3 Zn; O to 1 Zn; C to 1 Zn"}, "after": {"eV_against_the_top_on_the_structures_mesh": -0.53, "parting_Rh1–O15_Å": 3.79, "bonded": "Rh to 3 Zn; O to 2 Zn (×2)"}}, "at_the_top": {"bonds_to_the_slab_Å": {"Rh1–Zn(l)": [2.62, 2.71, 2.77], "O15–Zn(l)": [2.16], "C16–Zn(l)": [2.45]}, "own_bonds_Å": {"C2–C6": 1.5, "C6–O7": 1.28, "C6–C8": 1.42, "C8–C10": 1.39, "C10–C11": 1.5, "Rh1–O15": 2.24, "C10–O15": 1.31, "Rh1–C16": 1.84, "C16–O17": 1.17, "Rh1–C18": 1.91, "C18–O19": 1.15}, "bader_charge_e": -0.84, "bader_charges_e": {"Rh1": 0.32, "C2": 0.0, "C6": 0.78, "O7": -1.17, "C8": -0.06, "C10": 0.66, "C11": 0.01, "O15": -1.16, "C16": 0.85, "O17": -1.12, "C18": 0.97, "O19": -1.11}, "work_function_eV": {"the_layer_alone": 4.65, "with_it": 4.31}, "wavenumbers_cm-1": "57i 29 33 38 42 58 63 76 85 95 104 107 112 124 149 170 190 248 321 331 370 382 399 419 467 501 525 532 623 628 790 912 917 992 995 1001 1008 1167 1233 1327 1337 1342 1402 1406 1419 1423 1464 1534 1901 1989 2905 2924 2971 2998 3043 3047 3101", "structure_Å": "Rh1 0.00 0.00 4.32; C2 2.77 -3.29 5.98; H3 3.38 -3.94 5.33; H4 1.83 -3.83 6.16; H5 3.31 -3.13 6.92; C6 2.49 -2.01 5.25; O7 1.69 -2.09 4.25; C8 3.14 -0.82 5.66; H9 3.84 -0.91 6.49; C10 2.98 0.45 5.11; C11 3.80 1.60 5.60; H12 3.13 2.41 5.93; H13 4.39 2.02 4.76; H14 4.48 1.32 6.41; O15 2.11 0.73 4.16; C16 -1.64 -0.80 4.61; O17 -2.58 -1.21 5.16; C18 -0.27 1.26 5.73; O19 -0.62 2.06 6.49; Zn(l) -0.20 1.43 2.13; Zn(l) -1.42 -1.01 2.18; Zn(l) 1.22 -1.03 2.14; Zn(l) 2.60 1.39 2.17"}}, "notes": ["Rh(acac)(CO)2* is bound differently on the clean face (Rh to 3 Rh; C to 1 Rh (×4); O to 1 Rh), so the two faces' values are of unlike states.", "Rh(acac)(CO)2* is taken as it lands from the gas, with no full bond from its Rh to the slab. A form with one may be much lower, and may be the one in which it lands on another face.", "In RPBE the reactant lies above the free molecule at this structure, so barriers and rates from that state mean little there."], "run_times": ["a search for a fragment's layers with the learned potential PET-MAD (133 atoms): 1,267 s on 16 vCPUs (AMD EPYC).", "anneals by molecular dynamics, and relaxations with a learned potential, and not DFT (125 atoms): 46 s on one shared H100.", "relaxations with a learned potential, and not DFT (125 atoms): 1 s on one shared H100.", "rev-vdW-DF2 relaxation of a slab in our DFT code, 2 runs (125 atoms): 81 to 326 s each on 16 vCPUs (AMD EPYC, Intel Xeon).", "rev-vdW-DF2 single point on a slab in our DFT code, with a search for lower electronic states, 2 runs (125 atoms): 76 to 1,371 s each on 16 vCPUs (AMD EPYC, Intel Xeon).", "a search for a fragment's poses with the learned potential PET-MAD (144 atoms): 2,449 s on 16 vCPUs (AMD EPYC).", "a search for a step's saddles with the learned potential PET-MAD (144 atoms): 6,046 s on 16 vCPUs (Intel Xeon).", "rev-vdW-DF2 search for a saddle and its ends in our DFT code, with the learned potential PET-MAD choosing the steps (144 atoms): 4,918 s on 16 vCPUs (Intel Xeon).", "a run of our DFT code that needed more memory, 2 runs (125 to 144 atoms): 347 to 767 s each on 16 vCPUs (Intel Xeon).", "rev-vdW-DF2 single point on a slab in our DFT code, with a search for lower electronic states, 2 runs (125 to 144 atoms): 555 to 651 s each on 32 vCPUs (AMD EPYC).", "r²SCAN+rVV10 single point on a slab in our DFT code, with a search for lower electronic states, 2 runs (125 to 144 atoms): 414 to 1,230 s each on 16 vCPUs (AMD EPYC, Intel Xeon).", "optB88-vdW single point on a slab in our DFT code, with a search for lower electronic states, 2 runs (125 to 144 atoms): 171 to 210 s each on 16 vCPUs (AMD EPYC, Intel Xeon).", "RPBE single point on a slab in our DFT code, with a search for lower electronic states, 2 runs (125 to 144 atoms): 95 to 123 s each on 16 vCPUs (AMD EPYC).", "rev-vdW-DF2 force constants of an adsorbate by finite differences in our DFT code, 4 runs (144 atoms): 1,495 to 2,798 s each on 16 vCPUs (AMD EPYC, Intel Xeon)."]}